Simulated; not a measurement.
{"material": "amorphous Sr₀.₈Al₀.₂O₀.₆₇N₀.₂₉ on 4H-SiC", "family": "amorphous insulators on GaN and silicon carbide", "design": {"channel": "4H-SiC", "host": "Sr", "guest": "Al", "share": 0.2, "nitrogen": 0.3}, "what": "one periodic stack of amorphous Sr₀.₈Al₀.₂O₀.₆₇N₀.₂₉ and 4H-SiC(0001), with two interfaces", "formula": "Al10Sr42C120H24N18O42Si120", "method": "Quenched from the melt with the learned potential PET-MAD, and partly relaxed in r²SCAN with the channel's inner planes held. The barriers use this stack's line-up, HSE06 edges for the channel, and dielectric-dependent PBE0 edges for the vibrating glass. The channel is two mirrored halves, whose backs are capped with hydrogen and face each other across a gap.", "check_against_measurements": {"summary": "Barriers for holes were compared with 18 photoemission values from three groups, mostly of simple oxides on GaN. A change of insulator within one group's values was 0.63 eV off, against 1.03 eV for predicting no change, but among the metal oxides alone it was hardly better than predicting no change. Barriers for electrons failed the same check (1.6 eV off, no better than no change), and oxynitrides, the interface's own dipole and the other properties are unchecked.", "properties": {"barrier for holes": {"bar": "missed, with an error in a change of 0.63 eV, where 0.5 was allowed and predicting no change gives 1.03", "least_change_taken_as_resolved": "0.65 eV"}}, "failed": {"barrier for electrons": "an error in a change of 1.63 eV, against a bar of 0.50 and 1.60 for predicting no change"}}, "known_limit": "Against 12 measured cases on GaN and SiC, ten of this method's conduction edges were within about 0.8 eV, as often high as low. MgO's was about 3 eV too low, and that of an oxide of Al and Ti 1.5 eV too high. So a change in the barrier for electrons between insulators was no better than predicting none.", "caveats": ["By our own rule, a cell is partly crystallised if its cations' strongest Bragg peak is over half a perfect crystal's. Glassy ones have 0.15 to 0.4 of it, and some lie between.", "The hybrid's gaps of these glasses can miss those of real films by about 2 eV either way. Silica's is 9.9 eV against a measured 8.9 (Afanas'ev and Stesmans, 2000), and MgO's barriers on GaN are 2.3 eV for holes and 0.1 for electrons, against a measured 1.2 and 2.8 (Supardan and colleagues, 2019)."], "quench_ps": 13.8, "partly_crystallised": false, "strongest_bragg_peak_of_the_cations": 0.203, "barriers_ev": {"electrons": null, "holes": null}, "r2scan_gap_at_one_k_point_ev": 0.07, "largest_force_left_ev_angstrom": 0.245, "structure_from_learned_potential": {"lattice_angstrom": [[9.228, 5.328, 0.0], [-9.228, 5.328, 0.0], [0.0, 0.0, 51.196]], "sites_fractional": [["Si", 0.0002, 0.5019, 0.5329], ["Si", 0.1615, 0.8348, 0.535], ["Si", 0.9986, 0.0011, 0.537], ["Si", 0.164, 0.3332, 0.5365], ["Si", 0.3347, 0.6635, 0.5371], ["Si", 0.3367, 0.1717, 0.5377], ["Si", 0.4963, 0.4962, 0.5364], ["Si", 0.6671, 0.8373, 0.5252], ["Si", 0.496, 0.9978, 0.5366], ["Si", 0.6686, 0.3329, 0.5368], ["Si", 0.8312, 0.6668, 0.5353], ["Si", 0.8313, 0.1702, 0.5353], ["C", 0.1702, 0.6699, 0.5237], ["C", 0.3312, 0.0009, 0.5239], ["C", 0.166, 0.1664, 0.5242], ["C", 0.3308, 0.4987, 0.5232], ["C", 0.4968, 0.8322, 0.5226], ["C", 0.5026, 0.3334, 0.5234], ["C", 0.6655, 0.6673, 0.5229], ["C", 0.8355, 0.0054, 0.5226], ["C", 0.6637, 0.1648, 0.5234], ["C", 0.8318, 0.5018, 0.523], ["C", 0.9955, 0.834, 0.5227], ["C", 0.9979, 0.3332, 0.5225], ["Si", 0.1673, 0.6668, 0.4863], ["Si", 0.3331, 0.0011, 0.4868], ["Si", 0.1672, 0.1665, 0.487], ["Si", 0.3329, 0.4991, 0.4866], ["Si", 0.498, 0.8329, 0.4853], ["Si", 0.4999, 0.3331, 0.4867], ["Si", 0.6658, 0.665, 0.4854], ["Si", 0.8352, 0.0021, 0.4852], ["Si", 0.6656, 0.1666, 0.4865], ["Si", 0.8331, 0.5001, 0.486], ["Si", 0.9997, 0.834, 0.4861], ["Si", 0.9998, 0.3336, 0.4859], ["C", 0.1667, 0.5, 0.4739], ["C", 0.3333, 0.8333, 0.4739], ["C", 0.1667, 1.0, 0.4739], ["C", 0.3333, 0.3333, 0.4739], ["C", 0.5, 0.6667, 0.4739], ["C", 0.5, 0.1667, 0.4739], ["C", 0.6667, 0.5, 0.4739], ["C", 0.8333, 0.8333, 0.4739], ["C", 0.6667, 1.0, 0.4739], ["C", 0.8333, 0.3333, 0.4739], ["C", 0.0, 0.6667, 0.4739], ["C", 0.0, 0.1667, 0.4739], ["Si", 0.1667, 0.5, 0.4369], ["Si", 0.3333, 0.8333, 0.4369], ["Si", 0.1667, 1.0, 0.4369], ["Si", 0.3333, 0.3333, 0.4369], ["Si", 0.5, 0.6667, 0.4369], ["Si", 0.5, 0.1667, 0.4369], ["Si", 0.6667, 0.5, 0.4369], ["Si", 0.8333, 0.8333, 0.4369], ["Si", 0.6667, 1.0, 0.4369], ["Si", 0.8333, 0.3333, 0.4369], ["Si", 0.0, 0.6667, 0.4369], ["Si", 0.0, 0.1667, 0.4369], ["C", 0.1667, 0.6667, 0.4246], ["C", 0.3333, 0.0, 0.4246], ["C", 0.1667, 0.1667, 0.4246], ["C", 0.3333, 0.5, 0.4246], ["C", 0.5, 0.8333, 0.4246], ["C", 0.5, 0.3333, 0.4246], ["C", 0.6667, 0.6667, 0.4246], ["C", 0.8333, 0.0, 0.4246], ["C", 0.6667, 0.1667, 0.4246], ["C", 0.8333, 0.5, 0.4246], ["C", 0.0, 0.8333, 0.4246], ["C", 0.0, 0.3333, 0.4246], ["Si", 0.1667, 0.6667, 0.3877], ["Si", 0.3333, 0.0, 0.3877], ["Si", 0.1667, 0.1667, 0.3877], ["Si", 0.3333, 0.5, 0.3877], ["Si", 0.5, 0.8333, 0.3877], ["Si", 0.5, 0.3333, 0.3877], ["Si", 0.6667, 0.6667, 0.3877], ["Si", 0.8333, 0.0, 0.3877], ["Si", 0.6667, 0.1667, 0.3877], ["Si", 0.8333, 0.5, 0.3877], ["Si", 0.0, 0.8333, 0.3877], ["Si", 0.0, 0.3333, 0.3877], ["C", 1.0, 0.5, 0.3755], ["C", 0.1667, 0.8333, 0.3755], ["C", 0.0, 0.0, 0.3755], ["C", 0.1667, 0.3333, 0.3755], ["C", 0.3333, 0.6667, 0.3755], ["C", 0.3333, 0.1667, 0.3755], ["C", 0.5, 0.5, 0.3755], ["C", 0.6667, 0.8333, 0.3755], ["C", 0.5, 1.0, 0.3755], ["C", 0.6667, 0.3333, 0.3755], ["C", 0.8333, 0.6667, 0.3755], ["C", 0.8333, 0.1667, 0.3755], ["Si", 1.0, 0.5, 0.3386], ["Si", 0.1667, 0.8333, 0.3386], ["Si", 0.0, 0.0, 0.3386], ["Si", 0.1667, 0.3333, 0.3386], ["Si", 0.3333, 0.6667, 0.3386], ["Si", 0.3333, 0.1667, 0.3386], ["Si", 0.5, 0.5, 0.3386], ["Si", 0.6667, 0.8333, 0.3386], ["Si", 0.5, 1.0, 0.3386], ["Si", 0.6667, 0.3333, 0.3386], ["Si", 0.8333, 0.6667, 0.3386], ["Si", 0.8333, 0.1667, 0.3386], ["C", 0.1667, 0.6667, 0.3262], ["C", 0.3333, 0.0, 0.3262], ["C", 0.1667, 0.1667, 0.3262], ["C", 0.3333, 0.5, 0.3262], ["C", 0.5, 0.8333, 0.3262], ["C", 0.5, 0.3333, 0.3262], ["C", 0.6667, 0.6667, 0.3262], ["C", 0.8333, 0.0, 0.3262], ["C", 0.6667, 0.1667, 0.3262], ["C", 0.8333, 0.5, 0.3262], ["C", 0.0, 0.8333, 0.3262], ["C", 0.0, 0.3333, 0.3262], ["H", 0.1667, 0.6667, 0.3053], ["H", 0.3333, 0.0, 0.3053], ["H", 0.1667, 0.1667, 0.3053], ["H", 0.3333, 0.5, 0.3053], ["H", 0.5, 0.8333, 0.3053], ["H", 0.5, 0.3333, 0.3053], ["H", 0.6667, 0.6667, 0.3053], ["H", 0.8333, 0.0, 0.3053], ["H", 0.6667, 0.1667, 0.3053], ["H", 0.8333, 0.5, 0.3053], ["H", 0.0, 0.8333, 0.3053], ["H", 0.0, 0.3333, 0.3053], ["Si", 0.0005, 0.5065, 0.0034], ["Si", 0.1621, 0.841, 0.9982], ["Si", 0.9925, 0.9989, 0.9988], ["Si", 0.1694, 0.3371, 0.9992], ["Si", 0.331, 0.6695, 0.9979], ["Si", 0.3382, 0.171, 0.0], ["Si", 0.502, 0.5025, 0.9996], ["Si", 0.6666, 0.8344, 0.009], ["Si", 0.5016, 0.0046, 0.997], ["Si", 0.6674, 0.3371, 0.9998], ["Si", 0.8364, 0.6708, 0.9974], ["Si", 0.8338, 0.178, 0.9988], ["C", 0.1691, 0.6755, 0.0114], ["C", 0.3337, 0.0014, 0.0113], ["C", 0.1666, 0.1685, 0.011], ["C", 0.3332, 0.5048, 0.0117], ["C", 0.4978, 0.8352, 0.0112], ["C", 0.502, 0.3368, 0.0128], ["C", 0.6698, 0.6682, 0.0125], ["C", 0.8312, 0.0077, 0.0126], ["C", 0.6663, 0.1703, 0.012], ["C", 0.8315, 0.5034, 0.0123], ["C", 0.9981, 0.836, 0.0124], ["C", 0.0028, 0.3375, 0.0122], ["Si", 0.167, 0.6683, 0.0489], ["Si", 0.3333, 0.0003, 0.0485], ["Si", 0.167, 0.1667, 0.0485], ["Si", 0.3334, 0.5005, 0.0487], ["Si", 0.4984, 0.8338, 0.0495], ["Si", 0.5001, 0.3338, 0.0493], ["Si", 0.6674, 0.6657, 0.0498], ["Si", 0.834, 0.0024, 0.0499], ["Si", 0.6662, 0.1672, 0.0487], ["Si", 0.833, 0.5007, 0.0492], ["Si", 0.0002, 0.8338, 0.0487], ["Si", 0.0004, 0.3339, 0.0493], ["C", 0.1667, 0.5, 0.0614], ["C", 0.3333, 0.8333, 0.0614], ["C", 0.1667, 1.0, 0.0614], ["C", 0.3333, 0.3333, 0.0614], ["C", 0.5, 0.6667, 0.0614], ["C", 0.5, 0.1667, 0.0614], ["C", 0.6667, 0.5, 0.0614], ["C", 0.8333, 0.8333, 0.0614], ["C", 0.6667, 1.0, 0.0614], ["C", 0.8333, 0.3333, 0.0614], ["C", 0.0, 0.6667, 0.0614], ["C", 0.0, 0.1667, 0.0614], ["Si", 0.1667, 0.5, 0.0984], ["Si", 0.3333, 0.8333, 0.0984], ["Si", 0.1667, 1.0, 0.0984], ["Si", 0.3333, 0.3333, 0.0984], ["Si", 0.5, 0.6667, 0.0984], ["Si", 0.5, 0.1667, 0.0984], ["Si", 0.6667, 0.5, 0.0984], ["Si", 0.8333, 0.8333, 0.0984], ["Si", 0.6667, 1.0, 0.0984], ["Si", 0.8333, 0.3333, 0.0984], ["Si", 0.0, 0.6667, 0.0984], ["Si", 0.0, 0.1667, 0.0984], ["C", 0.1667, 0.6667, 0.1107], ["C", 0.3333, 0.0, 0.1107], ["C", 0.1667, 0.1667, 0.1107], ["C", 0.3333, 0.5, 0.1107], ["C", 0.5, 0.8333, 0.1107], ["C", 0.5, 0.3333, 0.1107], ["C", 0.6667, 0.6667, 0.1107], ["C", 0.8333, 0.0, 0.1107], ["C", 0.6667, 0.1667, 0.1107], ["C", 0.8333, 0.5, 0.1107], ["C", 0.0, 0.8333, 0.1107], ["C", 0.0, 0.3333, 0.1107], ["Si", 0.1667, 0.6667, 0.1476], ["Si", 0.3333, 0.0, 0.1476], ["Si", 0.1667, 0.1667, 0.1476], ["Si", 0.3333, 0.5, 0.1476], ["Si", 0.5, 0.8333, 0.1476], ["Si", 0.5, 0.3333, 0.1476], ["Si", 0.6667, 0.6667, 0.1476], ["Si", 0.8333, 0.0, 0.1476], ["Si", 0.6667, 0.1667, 0.1476], ["Si", 0.8333, 0.5, 0.1476], ["Si", 0.0, 0.8333, 0.1476], ["Si", 0.0, 0.3333, 0.1476], ["C", 1.0, 0.5, 0.1597], ["C", 0.1667, 0.8333, 0.1597], ["C", 0.0, 0.0, 0.1597], ["C", 0.1667, 0.3333, 0.1597], ["C", 0.3333, 0.6667, 0.1597], ["C", 0.3333, 0.1667, 0.1597], ["C", 0.5, 0.5, 0.1597], ["C", 0.6667, 0.8333, 0.1597], ["C", 0.5, 1.0, 0.1597], ["C", 0.6667, 0.3333, 0.1597], ["C", 0.8333, 0.6667, 0.1597], ["C", 0.8333, 0.1667, 0.1597], ["Si", 1.0, 0.5, 0.1967], ["Si", 0.1667, 0.8333, 0.1967], ["Si", 0.0, 0.0, 0.1967], ["Si", 0.1667, 0.3333, 0.1967], ["Si", 0.3333, 0.6667, 0.1967], ["Si", 0.3333, 0.1667, 0.1967], ["Si", 0.5, 0.5, 0.1967], ["Si", 0.6667, 0.8333, 0.1967], ["Si", 0.5, 1.0, 0.1967], ["Si", 0.6667, 0.3333, 0.1967], ["Si", 0.8333, 0.6667, 0.1967], ["Si", 0.8333, 0.1667, 0.1967], ["C", 0.1667, 0.6667, 0.209], ["C", 0.3333, 0.0, 0.209], ["C", 0.1667, 0.1667, 0.209], ["C", 0.3333, 0.5, 0.209], ["C", 0.5, 0.8333, 0.209], ["C", 0.5, 0.3333, 0.209], ["C", 0.6667, 0.6667, 0.209], ["C", 0.8333, 0.0, 0.209], ["C", 0.6667, 0.1667, 0.209], ["C", 0.8333, 0.5, 0.209], ["C", 0.0, 0.8333, 0.209], ["C", 0.0, 0.3333, 0.209], ["H", 0.1667, 0.6667, 0.2299], ["H", 0.3333, 0.0, 0.2299], ["H", 0.1667, 0.1667, 0.2299], ["H", 0.3333, 0.5, 0.2299], ["H", 0.5, 0.8333, 0.2299], ["H", 0.5, 0.3333, 0.2299], ["H", 0.6667, 0.6667, 0.2299], ["H", 0.8333, 0.0, 0.2299], ["H", 0.6667, 0.1667, 0.2299], ["H", 0.8333, 0.5, 0.2299], ["H", 0.0, 0.8333, 0.2299], ["H", 0.0, 0.3333, 0.2299], ["O", 0.0934, 0.9981, 0.8216], ["O", 0.9054, 0.9752, 0.866], ["Sr", 0.1411, 0.9473, 0.8716], ["Sr", 0.5587, 0.3867, 0.6004], ["Al", 0.9045, 0.0871, 0.5894], ["N", 0.7067, 0.9368, 0.903], ["O", 0.9065, 0.4094, 0.6891], ["Sr", 0.5629, 0.8695, 0.8016], ["Sr", 0.6026, 0.7828, 0.705], ["O", 0.5118, 0.0725, 0.8096], ["O", 0.8239, 0.672, 0.5675], ["O", 0.3628, 0.1803, 0.9682], ["Al", 0.1766, 0.3529, 0.8958], ["Al", 0.9074, 0.9871, 0.9018], ["O", 0.8311, 0.9713, 0.7358], ["Sr", 0.8646, 0.1578, 0.7061], ["N", 0.6577, 0.9907, 0.6771], ["Sr", 0.1421, 0.4945, 0.7786], ["O", 0.1394, 0.5784, 0.6238], ["Al", 0.7299, 0.9633, 0.8668], ["O", 0.662, 0.3317, 0.9676], ["O", 0.1984, 0.8378, 0.6942], ["O", 0.2018, 0.5113, 0.9121], ["O", 0.1513, 0.3344, 0.5674], ["Sr", 0.8355, 0.7902, 0.8313], ["Sr", 0.3062, 0.0989, 0.7972], ["O", 0.4867, 0.9741, 0.5674], ["O", 0.1634, 0.0078, 0.7538], ["N", 0.0065, 0.9025, 0.9158], ["N", 0.2909, 0.8163, 0.8785], ["O", 0.0106, 0.1948, 0.9054], ["Sr", 0.9893, 0.1006, 0.7734], ["N", 0.0494, 0.1097, 0.6834], ["Sr", 0.7367, 0.4947, 0.7096], ["N", 0.4837, 0.3094, 0.696], ["N", 0.5162, 0.1996, 0.9171], ["Al", 0.7643, 0.5022, 0.8723], ["O", 0.1744, 0.3466, 0.967], ["Sr", 0.3846, 0.8337, 0.663], ["Al", 0.4522, 0.2904, 0.895], ["Sr", 0.9413, 0.4082, 0.5943], ["O", 0.5413, 0.5935, 0.6161], ["N", 0.5945, 0.4794, 0.8843], ["O", 0.1444, 0.8453, 0.9659], ["Sr", 0.7157, 0.9488, 0.9518], ["O", 0.7792, 0.6964, 0.6766], ["Sr", 0.6239, 0.1134, 0.6025], ["Sr", 0.0866, 0.5743, 0.8704], ["Sr", 0.2841, 0.4776, 0.6029], ["Sr", 0.4469, 0.7074, 0.8842], ["O", 0.7575, 0.3831, 0.6259], ["N", 0.3413, 0.3579, 0.7962], ["Sr", 0.1052, 0.3277, 0.6547], ["N", 0.5081, 0.0079, 0.964], ["Sr", 0.9394, 0.6166, 0.6472], ["N", 0.9614, 0.9836, 0.9669], ["Sr", 0.6222, 0.7495, 0.5829], ["O", 0.1242, 0.6761, 0.7535], ["O", 0.0103, 0.8265, 0.6154], ["O", 0.5338, 0.7736, 0.7541], ["Sr", 0.9635, 0.7519, 0.7724], ["Sr", 0.0322, 0.1873, 0.8377], ["O", 0.6043, 0.8196, 0.8472], ["Sr", 0.385, 0.5155, 0.944], ["O", 0.6888, 0.3339, 0.5679], ["N", 0.3683, 0.4823, 0.799], ["Sr", 0.4688, 0.5218, 0.7514], ["Sr", 0.1676, 0.1447, 0.941], ["Sr", 0.2777, 0.8157, 0.5999], ["Al", 0.7254, 0.8202, 0.7572], ["Sr", 0.1999, 0.1078, 0.6056], ["O", 0.1825, 0.3915, 0.7414], ["O", 0.8617, 0.4665, 0.8976], ["Sr", 0.2862, 0.1073, 0.6657], ["O", 0.8434, 0.1919, 0.9671], ["N", 0.8467, 0.5464, 0.8405], ["Al", 0.9758, 0.8375, 0.9508], ["O", 0.3527, 0.1869, 0.5689], ["O", 0.3515, 0.6695, 0.5686], ["Sr", 0.6493, 0.2236, 0.6649], ["O", 0.366, 0.1912, 0.8653], ["O", 0.2034, 0.4046, 0.8626], ["N", 0.7409, 0.6669, 0.7427], ["N", 0.8367, 0.6667, 0.9647], ["Sr", 0.9677, 0.869, 0.7076], ["O", 0.9642, 0.2825, 0.8005], ["O", 0.837, 0.1694, 0.5671], ["Sr", 0.7512, 0.2009, 0.9034], ["Sr", 0.304, 0.9051, 0.7356], ["Sr", 0.4741, 0.038, 0.8571], ["Sr", 0.7625, 0.2884, 0.8189], ["Sr", 0.4333, 0.4251, 0.8459], ["O", 0.7505, 0.133, 0.8568], ["Sr", 0.2381, 0.2251, 0.7196], ["O", 0.1314, 0.8263, 0.5666], ["O", 0.3636, 0.6097, 0.6851], ["Sr", 0.1436, 0.5616, 0.7106], ["Sr", 0.8237, 0.9315, 0.6488], ["Sr", 0.7127, 0.5001, 0.931], ["Sr", 0.3071, 0.851, 0.9324], ["Al", 0.9764, 0.8208, 0.5824], ["O", 0.7439, 0.9651, 0.6059], ["O", 0.3174, 0.3296, 0.9086], ["N", 0.9762, 0.9858, 0.5703], ["O", 0.0054, 0.211, 0.6141], ["Al", 0.5132, 0.1736, 0.9523], ["N", 0.7902, 0.8719, 0.7905], ["O", 0.3092, 0.3101, 0.6354], ["Sr", 0.018, 0.4208, 0.9469], ["N", 0.4055, 0.0327, 0.6314], ["O", 0.3269, 0.6743, 0.966], ["Sr", 0.5002, 0.5093, 0.6617]]}, "structure_after_r2scan": {"lattice_angstrom": [[9.228, 5.328, 0.0], [-9.228, 5.328, 0.0], [0.0, 0.0, 51.196]], "sites_fractional": [["Si", 0.9996, 0.4999, 0.5282], ["Si", 0.1616, 0.8336, 0.5354], ["Si", 0.9997, 0.9995, 0.5372], ["Si", 0.1645, 0.3346, 0.5363], ["Si", 0.3382, 0.6612, 0.5371], ["Si", 0.3369, 0.1712, 0.538], ["Si", 0.4957, 0.4926, 0.5383], ["Si", 0.668, 0.8361, 0.5266], ["Si", 0.495, 0.9953, 0.5366], ["Si", 0.6676, 0.3284, 0.5369], ["Si", 0.831, 0.6662, 0.5354], ["Si", 0.8289, 0.1644, 0.5354], ["C", 0.1706, 0.668, 0.5242], ["C", 0.3303, 0.9994, 0.5242], ["C", 0.1662, 0.1669, 0.5245], ["C", 0.3316, 0.4966, 0.523], ["C", 0.4968, 0.831, 0.5224], ["C", 0.5033, 0.3319, 0.5236], ["C", 0.6637, 0.6651, 0.5236], ["C", 0.8371, 0.0039, 0.5225], ["C", 0.6633, 0.162, 0.5234], ["C", 0.8313, 0.5001, 0.523], ["C", 0.9964, 0.8321, 0.5228], ["C", 0.9957, 0.3307, 0.5224], ["Si", 0.1682, 0.667, 0.486], ["Si", 0.3329, 0.0012, 0.487], ["Si", 0.1675, 0.1667, 0.4873], ["Si", 0.3335, 0.4986, 0.4868], ["Si", 0.4987, 0.8326, 0.4856], ["Si", 0.4998, 0.3326, 0.4871], ["Si", 0.6651, 0.6657, 0.486], ["Si", 0.8347, 0.0013, 0.4854], ["Si", 0.665, 0.1657, 0.4866], ["Si", 0.8324, 0.4999, 0.4856], ["Si", 0.9997, 0.8342, 0.4863], ["Si", 0.9992, 0.3325, 0.4855], ["C", 0.1667, 0.5, 0.4739], ["C", 0.3333, 0.8333, 0.4739], ["C", 0.1667, 1.0, 0.4739], ["C", 0.3333, 0.3333, 0.4739], ["C", 0.5, 0.6667, 0.4739], ["C", 0.5, 0.1667, 0.4739], ["C", 0.6667, 0.5, 0.4739], ["C", 0.8333, 0.8333, 0.4739], ["C", 0.6667, 1.0, 0.4739], ["C", 0.8333, 0.3333, 0.4739], ["C", 0.0, 0.6667, 0.4739], ["C", 0.0, 0.1667, 0.4739], ["Si", 0.1667, 0.5, 0.4369], ["Si", 0.3333, 0.8333, 0.4369], ["Si", 0.1667, 1.0, 0.4369], ["Si", 0.3333, 0.3333, 0.4369], ["Si", 0.5, 0.6667, 0.4369], ["Si", 0.5, 0.1667, 0.4369], ["Si", 0.6667, 0.5, 0.4369], ["Si", 0.8333, 0.8333, 0.4369], ["Si", 0.6667, 1.0, 0.4369], ["Si", 0.8333, 0.3333, 0.4369], ["Si", 0.0, 0.6667, 0.4369], ["Si", 0.0, 0.1667, 0.4369], ["C", 0.1667, 0.6667, 0.4246], ["C", 0.3333, 0.0, 0.4246], ["C", 0.1667, 0.1667, 0.4246], ["C", 0.3333, 0.5, 0.4246], ["C", 0.5, 0.8333, 0.4246], ["C", 0.5, 0.3333, 0.4246], ["C", 0.6667, 0.6667, 0.4246], ["C", 0.8333, 0.0, 0.4246], ["C", 0.6667, 0.1667, 0.4246], ["C", 0.8333, 0.5, 0.4246], ["C", 0.0, 0.8333, 0.4246], ["C", 0.0, 0.3333, 0.4246], ["Si", 0.1667, 0.6667, 0.3877], ["Si", 0.3333, 0.0, 0.3877], ["Si", 0.1667, 0.1667, 0.3877], ["Si", 0.3333, 0.5, 0.3877], ["Si", 0.5, 0.8333, 0.3877], ["Si", 0.5, 0.3333, 0.3877], ["Si", 0.6667, 0.6667, 0.3877], ["Si", 0.8333, 0.0, 0.3877], ["Si", 0.6667, 0.1667, 0.3877], ["Si", 0.8333, 0.5, 0.3877], ["Si", 0.0, 0.8333, 0.3877], ["Si", 0.0, 0.3333, 0.3877], ["C", 1.0, 0.5, 0.3755], ["C", 0.1667, 0.8333, 0.3755], ["C", 0.0, 0.0, 0.3755], ["C", 0.1667, 0.3333, 0.3755], ["C", 0.3333, 0.6667, 0.3755], ["C", 0.3333, 0.1667, 0.3755], ["C", 0.5, 0.5, 0.3755], ["C", 0.6667, 0.8333, 0.3755], ["C", 0.5, 1.0, 0.3755], ["C", 0.6667, 0.3333, 0.3755], ["C", 0.8333, 0.6667, 0.3755], ["C", 0.8333, 0.1667, 0.3755], ["Si", 1.0, 0.5, 0.3386], ["Si", 0.1667, 0.8333, 0.3386], ["Si", 0.0, 0.0, 0.3386], ["Si", 0.1667, 0.3333, 0.3386], ["Si", 0.3333, 0.6667, 0.3386], ["Si", 0.3333, 0.1667, 0.3386], ["Si", 0.5, 0.5, 0.3386], ["Si", 0.6667, 0.8333, 0.3386], ["Si", 0.5, 1.0, 0.3386], ["Si", 0.6667, 0.3333, 0.3386], ["Si", 0.8333, 0.6667, 0.3386], ["Si", 0.8333, 0.1667, 0.3386], ["C", 0.1667, 0.6667, 0.3262], ["C", 0.3333, 0.0, 0.3262], ["C", 0.1667, 0.1667, 0.3262], ["C", 0.3333, 0.5, 0.3262], ["C", 0.5, 0.8333, 0.3262], ["C", 0.5, 0.3333, 0.3262], ["C", 0.6667, 0.6667, 0.3262], ["C", 0.8333, 0.0, 0.3262], ["C", 0.6667, 0.1667, 0.3262], ["C", 0.8333, 0.5, 0.3262], ["C", 0.0, 0.8333, 0.3262], ["C", 0.0, 0.3333, 0.3262], ["H", 0.1667, 0.6667, 0.3053], ["H", 0.3333, 0.0, 0.3053], ["H", 0.1667, 0.1667, 0.3053], ["H", 0.3333, 0.5, 0.3053], ["H", 0.5, 0.8333, 0.3053], ["H", 0.5, 0.3333, 0.3053], ["H", 0.6667, 0.6667, 0.3053], ["H", 0.8333, 0.0, 0.3053], ["H", 0.6667, 0.1667, 0.3053], ["H", 0.8333, 0.5, 0.3053], ["H", 0.0, 0.8333, 0.3053], ["H", 0.0, 0.3333, 0.3053], ["Si", 0.9992, 0.5042, 0.0067], ["Si", 0.1651, 0.8409, 0.9986], ["Si", 0.9909, 0.9933, 0.9987], ["Si", 0.1704, 0.3345, 0.9992], ["Si", 0.3303, 0.6642, 0.9978], ["Si", 0.3394, 0.169, 0.9999], ["Si", 0.503, 0.5015, 0.9974], ["Si", 0.6684, 0.8328, 0.0089], ["Si", 0.502, 0.0009, 0.9975], ["Si", 0.6648, 0.3321, 1.0], ["Si", 0.8404, 0.6668, 0.9976], ["Si", 0.8332, 0.1752, 0.9984], ["C", 0.1691, 0.6732, 0.0113], ["C", 0.3351, 0.9999, 0.0117], ["C", 0.166, 0.1649, 0.0107], ["C", 0.3331, 0.5017, 0.0118], ["C", 0.498, 0.8311, 0.0112], ["C", 0.5021, 0.3356, 0.0127], ["C", 0.672, 0.6674, 0.0117], ["C", 0.8322, 0.0067, 0.0126], ["C", 0.6667, 0.1674, 0.0121], ["C", 0.8294, 0.4986, 0.0129], ["C", 0.9997, 0.8333, 0.0127], ["C", 0.0027, 0.3355, 0.012], ["Si", 0.1672, 0.6678, 0.0492], ["Si", 0.3335, 0.0005, 0.0485], ["Si", 0.1673, 0.166, 0.0482], ["Si", 0.3336, 0.4998, 0.0484], ["Si", 0.4986, 0.8328, 0.0494], ["Si", 0.4998, 0.3335, 0.0489], ["Si", 0.6676, 0.6657, 0.0493], ["Si", 0.8338, 0.0021, 0.0497], ["Si", 0.666, 0.1665, 0.0487], ["Si", 0.8321, 0.4996, 0.0497], ["Si", 0.0004, 0.8336, 0.0488], ["Si", 0.0002, 0.3335, 0.0494], ["C", 0.1667, 0.5, 0.0614], ["C", 0.3333, 0.8333, 0.0614], ["C", 0.1667, 1.0, 0.0614], ["C", 0.3333, 0.3333, 0.0614], ["C", 0.5, 0.6667, 0.0614], ["C", 0.5, 0.1667, 0.0614], ["C", 0.6667, 0.5, 0.0614], ["C", 0.8333, 0.8333, 0.0614], ["C", 0.6667, 1.0, 0.0614], ["C", 0.8333, 0.3333, 0.0614], ["C", 0.0, 0.6667, 0.0614], ["C", 0.0, 0.1667, 0.0614], ["Si", 0.1667, 0.5, 0.0984], ["Si", 0.3333, 0.8333, 0.0984], ["Si", 0.1667, 1.0, 0.0984], ["Si", 0.3333, 0.3333, 0.0984], ["Si", 0.5, 0.6667, 0.0984], ["Si", 0.5, 0.1667, 0.0984], ["Si", 0.6667, 0.5, 0.0984], ["Si", 0.8333, 0.8333, 0.0984], ["Si", 0.6667, 1.0, 0.0984], ["Si", 0.8333, 0.3333, 0.0984], ["Si", 0.0, 0.6667, 0.0984], ["Si", 0.0, 0.1667, 0.0984], ["C", 0.1667, 0.6667, 0.1107], ["C", 0.3333, 0.0, 0.1107], ["C", 0.1667, 0.1667, 0.1107], ["C", 0.3333, 0.5, 0.1107], ["C", 0.5, 0.8333, 0.1107], ["C", 0.5, 0.3333, 0.1107], ["C", 0.6667, 0.6667, 0.1107], ["C", 0.8333, 0.0, 0.1107], ["C", 0.6667, 0.1667, 0.1107], ["C", 0.8333, 0.5, 0.1107], ["C", 0.0, 0.8333, 0.1107], ["C", 0.0, 0.3333, 0.1107], ["Si", 0.1667, 0.6667, 0.1476], ["Si", 0.3333, 0.0, 0.1476], ["Si", 0.1667, 0.1667, 0.1476], ["Si", 0.3333, 0.5, 0.1476], ["Si", 0.5, 0.8333, 0.1476], ["Si", 0.5, 0.3333, 0.1476], ["Si", 0.6667, 0.6667, 0.1476], ["Si", 0.8333, 0.0, 0.1476], ["Si", 0.6667, 0.1667, 0.1476], ["Si", 0.8333, 0.5, 0.1476], ["Si", 0.0, 0.8333, 0.1476], ["Si", 0.0, 0.3333, 0.1476], ["C", 1.0, 0.5, 0.1597], ["C", 0.1667, 0.8333, 0.1597], ["C", 0.0, 0.0, 0.1597], ["C", 0.1667, 0.3333, 0.1597], ["C", 0.3333, 0.6667, 0.1597], ["C", 0.3333, 0.1667, 0.1597], ["C", 0.5, 0.5, 0.1597], ["C", 0.6667, 0.8333, 0.1597], ["C", 0.5, 1.0, 0.1597], ["C", 0.6667, 0.3333, 0.1597], ["C", 0.8333, 0.6667, 0.1597], ["C", 0.8333, 0.1667, 0.1597], ["Si", 1.0, 0.5, 0.1967], ["Si", 0.1667, 0.8333, 0.1967], ["Si", 0.0, 0.0, 0.1967], ["Si", 0.1667, 0.3333, 0.1967], ["Si", 0.3333, 0.6667, 0.1967], ["Si", 0.3333, 0.1667, 0.1967], ["Si", 0.5, 0.5, 0.1967], ["Si", 0.6667, 0.8333, 0.1967], ["Si", 0.5, 1.0, 0.1967], ["Si", 0.6667, 0.3333, 0.1967], ["Si", 0.8333, 0.6667, 0.1967], ["Si", 0.8333, 0.1667, 0.1967], ["C", 0.1667, 0.6667, 0.209], ["C", 0.3333, 0.0, 0.209], ["C", 0.1667, 0.1667, 0.209], ["C", 0.3333, 0.5, 0.209], ["C", 0.5, 0.8333, 0.209], ["C", 0.5, 0.3333, 0.209], ["C", 0.6667, 0.6667, 0.209], ["C", 0.8333, 0.0, 0.209], ["C", 0.6667, 0.1667, 0.209], ["C", 0.8333, 0.5, 0.209], ["C", 0.0, 0.8333, 0.209], ["C", 0.0, 0.3333, 0.209], ["H", 0.1667, 0.6667, 0.2299], ["H", 0.3333, 0.0, 0.2299], ["H", 0.1667, 0.1667, 0.2299], ["H", 0.3333, 0.5, 0.2299], ["H", 0.5, 0.8333, 0.2299], ["H", 0.5, 0.3333, 0.2299], ["H", 0.6667, 0.6667, 0.2299], ["H", 0.8333, 0.0, 0.2299], ["H", 0.6667, 0.1667, 0.2299], ["H", 0.8333, 0.5, 0.2299], ["H", 0.0, 0.8333, 0.2299], ["H", 0.0, 0.3333, 0.2299], ["O", 0.0988, 0.9858, 0.8223], ["O", 0.9003, 0.9405, 0.8666], ["Sr", 0.1448, 0.9292, 0.8709], ["Sr", 0.5698, 0.3849, 0.6008], ["Al", 0.9051, 0.0766, 0.5895], ["N", 0.7094, 0.9141, 0.9043], ["O", 0.9128, 0.3836, 0.6887], ["Sr", 0.5619, 0.8363, 0.8012], ["Sr", 0.6119, 0.7637, 0.7052], ["O", 0.5164, 0.0473, 0.8096], ["O", 0.8256, 0.6664, 0.5676], ["O", 0.3637, 0.1761, 0.9681], ["Al", 0.1771, 0.3309, 0.8956], ["Al", 0.9096, 0.9618, 0.9021], ["O", 0.8392, 0.9474, 0.7367], ["Sr", 0.8709, 0.1333, 0.7068], ["N", 0.6648, 0.9709, 0.6773], ["Sr", 0.1508, 0.4685, 0.7789], ["O", 0.1444, 0.5662, 0.6231], ["Al", 0.729, 0.9364, 0.8677], ["O", 0.6614, 0.3255, 0.9679], ["O", 0.2079, 0.8266, 0.6948], ["O", 0.1894, 0.4815, 0.9124], ["O", 0.1432, 0.3447, 0.5669], ["Sr", 0.8405, 0.7632, 0.8314], ["Sr", 0.3127, 0.0783, 0.7972], ["O", 0.4847, 0.9722, 0.5674], ["O", 0.1691, 0.9795, 0.7552], ["N", 0.0168, 0.8872, 0.9166], ["N", 0.2922, 0.7981, 0.8798], ["O", 0.014, 0.1669, 0.9033], ["Sr", 0.9924, 0.0698, 0.7752], ["N", 0.0555, 0.0868, 0.6834], ["Sr", 0.7403, 0.4705, 0.7094], ["N", 0.4841, 0.2919, 0.6965], ["N", 0.515, 0.1788, 0.9176], ["Al", 0.7665, 0.4764, 0.8729], ["O", 0.1705, 0.3401, 0.9672], ["Sr", 0.3908, 0.8158, 0.6637], ["Al", 0.4537, 0.2709, 0.895], ["Sr", 0.9493, 0.3955, 0.5941], ["O", 0.5488, 0.5882, 0.6174], ["N", 0.5973, 0.4568, 0.884], ["O", 0.1525, 0.8475, 0.9665], ["Sr", 0.7118, 0.9376, 0.9525], ["O", 0.7826, 0.6718, 0.6765], ["Sr", 0.6262, 0.1046, 0.6026], ["Sr", 0.0855, 0.5516, 0.8707], ["Sr", 0.2912, 0.4638, 0.6028], ["Sr", 0.4399, 0.6799, 0.8837], ["O", 0.7634, 0.3659, 0.6259], ["N", 0.373, 0.3499, 0.7956], ["Sr", 0.1037, 0.3024, 0.6552], ["N", 0.5094, 0.0015, 0.9647], ["Sr", 0.9437, 0.6003, 0.647], ["N", 0.953, 0.9662, 0.967], ["Sr", 0.6231, 0.7382, 0.5829], ["O", 0.1308, 0.6486, 0.754], ["O", 0.0037, 0.814, 0.6157], ["O", 0.5408, 0.7491, 0.7537], ["Sr", 0.967, 0.7223, 0.7717], ["Sr", 0.0294, 0.1627, 0.84], ["O", 0.6004, 0.7963, 0.8481], ["Sr", 0.3799, 0.5039, 0.9436], ["O", 0.6969, 0.3331, 0.5678], ["N", 0.3856, 0.4701, 0.7986], ["Sr", 0.4668, 0.4955, 0.7495], ["Sr", 0.1627, 0.1349, 0.9416], ["Sr", 0.2829, 0.8034, 0.5997], ["Al", 0.7305, 0.7926, 0.7573], ["Sr", 0.207, 0.0924, 0.6066], ["O", 0.1855, 0.3645, 0.7414], ["O", 0.8634, 0.4471, 0.8995], ["Sr", 0.2925, 0.0883, 0.6666], ["O", 0.8465, 0.1909, 0.9667], ["N", 0.8566, 0.5189, 0.8418], ["Al", 0.981, 0.8261, 0.9512], ["O", 0.3514, 0.1889, 0.5693], ["O", 0.3567, 0.6655, 0.5685], ["Sr", 0.6575, 0.2032, 0.6654], ["O", 0.3679, 0.168, 0.8658], ["O", 0.2081, 0.3884, 0.8628], ["N", 0.7492, 0.6425, 0.7423], ["N", 0.8538, 0.6508, 0.9652], ["Sr", 0.9726, 0.8444, 0.7072], ["O", 0.9736, 0.2575, 0.8019], ["O", 0.8369, 0.1599, 0.5671], ["Sr", 0.7573, 0.1828, 0.9044], ["Sr", 0.3109, 0.8783, 0.7365], ["Sr", 0.4782, 0.0152, 0.8567], ["Sr", 0.768, 0.2627, 0.819], ["Sr", 0.4322, 0.4015, 0.8452], ["O", 0.7537, 0.1088, 0.8581], ["Sr", 0.2378, 0.193, 0.7208], ["O", 0.1322, 0.8192, 0.567], ["O", 0.371, 0.5949, 0.6862], ["Sr", 0.1482, 0.5355, 0.711], ["Sr", 0.8225, 0.9041, 0.6481], ["Sr", 0.7117, 0.4921, 0.931], ["Sr", 0.3106, 0.8603, 0.9303], ["Al", 0.9772, 0.8145, 0.5826], ["O", 0.746, 0.9551, 0.6061], ["O", 0.322, 0.3152, 0.9089], ["N", 0.9798, 0.9802, 0.5704], ["O", 0.0118, 0.2022, 0.6134], ["Al", 0.5145, 0.1663, 0.9528], ["N", 0.7907, 0.8404, 0.7911], ["O", 0.3151, 0.2965, 0.6353], ["Sr", 0.0243, 0.4344, 0.9476], ["N", 0.4083, 0.0135, 0.6315], ["O", 0.3175, 0.662, 0.9659], ["Sr", 0.501, 0.4892, 0.6627]]}, "definitions": "The barrier for holes is the channel's valence edge less the insulator's, and that for electrons is the insulator's conduction edge less the channel's. By our own rule, the glass's valence edge passes over one filled level for every 20 anions, which in oxides usually puts it 0.2 to 0.7 eV under the highest, and with nitrogen can put it further. Its conduction edge passes over up to as many empty levels that are spread over fewer than ten atoms.", "notes_on_the_results": {"why_null": "Most of this design's stacks have no gap, so charge can cross their interfaces and pin the line-up. The mean barriers are left null, as are those of each stack with no gap."}, "run_times": ["r²SCAN and HSE06 on the channel's crystal (8 atoms): 8 s on 16 vCPUs (Intel Xeon).", "melt, quench and vibrations of the glass with PET-MAD, 6 runs (108 atoms): 1,659 to 2,059 s each on 4 vCPUs (AMD EPYC).", "r²SCAN relaxation of the glass in the DFT code, 5 runs (108 atoms): 147 to 1,600 s each on 16 vCPUs (AMD EPYC, Intel Xeon).", "levels of the glass in the DFT code, once with HSE06 and twice with dielectric-dependent PBE0, 5 runs (108 atoms): 513 to 756 s each on 16 vCPUs (Intel Xeon).", "r²SCAN relaxation of the glass in the DFT code, with no result: 1,129 s on 16 vCPUs (Intel Xeon).", "melt and quench of the insulator on the channel with PET-MAD, 10 runs (280 atoms): 734 to 1,917 s each on 16 vCPUs (AMD EPYC, Intel Xeon).", "r²SCAN relaxation of the stack in the DFT code, 10 runs (376 atoms): 388 to 1,860 s each on 16 vCPUs (Intel Xeon)."]}